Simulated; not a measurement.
{"formula": "Sc7Sn3C2", "space_group": "Cmmm", "property": "plasma frequency and Fermi velocity", "method": {"name": "r²SCAN", "program": "The DFT code and BoltzTraP2 26.3.1", "known_error": "In our tests on 28 metals, its plasma frequencies missed the measured ones by 13% in the median and were mostly too high, most of all in the magnets Fe and FeSn, at 1.7 and 2.6 times the measured."}, "notes": ["BoltzTraP2 interpolated the bands from 417 irreducible k-points. The sums over the Fermi surface are at 300 K, without spin–orbit coupling. The plasma frequency is Drude's, unscreened. All electrons are taken to have one mean free path λ, which isn't calculated. Correlations that make electrons heavier are left out."], "values": {"plasma_frequency_eV": 2.19, "rms_fermi_velocity_1e5_m_per_s": 2.93, "resistivity_times_mean_free_path_1e-16_ohm_m2": 31.0, "lowest_plasma_frequency_eV": 2.14, "highest_plasma_frequency_eV": 2.24, "resistivity_times_mean_free_path_along_best_axis_1e-16_ohm_m2": 29.8, "resistivity_times_mean_free_path_along_worst_axis_1e-16_ohm_m2": 32.3}, "structure": {"cell": {"a": 4.518, "b": 23.07, "c": 4.456}, "sites": [["Sc", "2a", 0, 0, 0], ["Sc", "4i", 0, 0.1977, 0], ["Sc", "4i", 0, 0.4005, 0], ["Sc", "4j", 0, 0.0969, 0.5], ["Sn", "2c", 0.5, 0, 0.5], ["Sn", "4j", 0, 0.3091, 0.5], ["C", "4i", 0, 0.0986, 0]], "relaxed_in": "r²SCAN", "starting_structure": "a calculated one from the Alexandria database"}, "ground_state": {"method": "r²SCAN", "program": "dft", "energy_above_hull_meV_per_atom": 41, "magnetic_order": "none"}, "notes_on_the_results": {"notes": ["The plasma frequency is 2.24 eV along c, 2.21 along a and 2.14 along b, with a root mean square of 2.19. On their own k-mesh, these sums have 0.41 states per eV and atom at the Fermi level.", "The resistivity times λ is 29.8 × 10⁻¹⁶ Ω m² along a, 31.0 along c and 32.3 along b, with a harmonic mean of 31.0."]}, "run_times": {"this_property": ["r²SCAN single point with band energies, 5 runs (12 atoms, 243 k-points): from 10 s (bands at 70 k-points) to 24 s (bands at 320 k-points) on 16 vCPUs (AMD EPYC), summing to 83 s.", "BoltzTraP2, band interpolation and Boltzmann transport, 3 runs (12 atoms, 6 bands): from 3 s (70 irreducible k-points) to 4 s (417 irreducible k-points) on 4 vCPUs (AMD EPYC), summing to 10 s.", "Together these used 23 vCPU-minutes."]}}